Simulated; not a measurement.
{"formula": "Cu2CdSiTeSe3", "space_group": "Cm", "property": "point defect", "of": {"defect": "In on Cd's site"}, "method": {"name": "r²SCAN supercell at one k-point, searched from several starting structures in PBEsol, corrected for its size, and set against HSE06's band edges", "program": "VASP 6.6.1, with our DFT code for the band edges and the permittivity, and pydefect 0.10.1 for the correction", "known_error": "Twenty donors' levels were 0.15 eV from measured ones on average, but the seven deeper than 0.1 eV were 0.4 off and the worst 1.4; formation energies were 0.5 eV off for Schottky and Frenkel pairs, nearly all in halides, and a like calculation of neutral oxygen vacancies was 0.8 eV off."}, "notes": ["Charges from +1 to −1 were calculated, in a supercell of 48 atoms whose images lie 10.7 Å apart. There, at one mean-value k-point, away from Γ, VASP relaxed eleven defect structures with PBEsol, and then, with r²SCAN, the best at each charge that the defect held. A relaxation stops, often at its first step in the second functional, once it is predicted to gain under 4 meV more in the first or 8 meV in the second, and that gain is counted. One that runs out of steps may have up to 50 meV left. The size correction (after Kumagai and Oba) uses a static permittivity of 11.2 to 12.0 by axis.", "The remaining notes are on the crystal's structure and ground state.", "r²SCAN puts Cu's and Ag's filled d levels too high, so such a compound's gap is typically 0.6 to 1.1 eV too narrow, and can close."], "caution": "Some of these results are doubtful; see the notes after them.", "values": {"host_band_gap_eV": 1.37, "stable_charges": [1, 0, -1], "transition_levels": [{"charges": "+1/0", "above_valence_band_eV": 1.16, "below_conduction_band_eV": 0.21}, {"charges": "0/-1", "above_valence_band_eV": 1.34, "below_conduction_band_eV": 0.04}], "formation_energy_with_fermi_level_at_valence_band_top_eV": {"+1": -0.14, "0": 1.02, "-1": 2.36}, "formation_energy_with_fermi_level_in_mid_gap_eV": 0.55, "growth_for_these_energies": {"favours_the_defect": "most", "chemical_potentials_from_elements_at_0_K_eV": {"In": -1.04, "Cd": -0.93}, "in_equilibrium_with": ["the phases into which the crystal would decompose, in its place", "solid CdTe from the Materials Project", "solid Cu₃SiSe₄ from OQMD", "solid CuInTe₂ from the Materials Project", "solid Cu₂CdSiSe₄ from the Materials Project"]}, "unpaired_electrons": {"+1": 0, "0": 1, "-1": 0}, "capture_of_a_carrier": {"charge_before": 0, "captures": "hole", "zero_phonon_line_eV": 1.16, "relaxation_energy_eV": 0.3, "mean_phonon_energy_meV": 23, "huang_rhys_factor": 12.7, "classical_barrier_to_nonradiative_capture_eV": 0.63, "emission_peak_if_radiative_eV": 0.87, "emission_width_at_300_K_eV": 0.3}}, "structure": {"cell": {"a": 8.287, "b": 8.237, "c": 6.878, "beta": 126.03}, "sites": [["Cu", "4b", 0, 0.2373, 0], ["Cd", "2a", 0.4943, 0, 0.4776], ["Si", "2a", 0.9767, 0, 0.4798], ["Te", "2a", 0.3524, 0, 0.7599], ["Se", "2a", 0.8913, 0, 0.7448], ["Se", "4b", 0.3576, 0.2779, 0.2237]], "relaxed_in": "r²SCAN", "starting_structure": "a calculated one from the Open Quantum Materials Database"}, "ground_state": {"method": "r²SCAN", "program": "our DFT code", "energy_above_hull_meV_per_atom": 21, "magnetic_order": "none"}, "notes_on_the_results": {"notes": ["Aligned by the mean electrostatic potential, HSE06's valence-band top lies 0.56 eV below r²SCAN's, and its conduction-band bottom 0.12 eV above r²SCAN's, whose gap is 0.69 eV with the supercell's settings. These values leave out spin–orbit coupling, which narrows the ground state's gap by 0.06 eV. Unless it is said below, a deep level stays put while those edges move, so its depth changes by that edge's shift.", "At a charge of +1, it has 3 Se at 2.63 to 2.67 Å and 1 Te at 2.77 Å, where Cd had 3 Se at 2.66 to 2.69 Å and 1 Te at 2.80 Å. At a charge of 0, with one unpaired electron and 33% of the atoms' spin on one In, it has 3 Se at 2.76 Å and 1 Te at 2.91 Å, where Cd had 3 Se at 2.66 to 2.69 Å and 1 Te at 2.80 Å. At a charge of −1, it has 3 Se at 2.86 to 2.91 Å, 2 Cu at 3.23 to 3.33 Å and 2 Te at 3.24 to 3.57 Å, where Cd had 3 Se at 2.66 to 2.69 Å and 1 Te at 2.80 Å, and lies 0.8 Å off the site.", "These energies put the crystal 21 meV per atom above its competing phases of other formulas, which is within the functional's error, so it is taken as level with them, which narrows the chemical potentials' range or fixes them.", "At a charge of 0 the defect can capture a hole from the valence-band top, which frees 1.16 eV. The atoms then move, by 4.6 amu^½ Å in mass-weighted distance, and give 0.30 eV to phonons, so the emission peaks at 0.87 eV. Of that relaxation, 0.04 eV is the correction for the cell's size, mostly for the ions' polarisation beyond it. The motion and its forces are only those within the cell. By the forces that set off that motion, the phonons' mean energy is 23 meV, and so the Huang–Rhys factor is 13. That makes the band 0.20 eV wide at half its height in the cold, and 0.30 eV at 300 K. The two states' parabolas cross 0.63 eV up, which is the classical barrier to capture without light. Any error in HSE06's gap passes into these energies. Stiff modes rule the phonons' mean energy, so the Huang–Rhys factor is a lower bound. In our tests in GaN, this method's emission peaks were 0.15 to 0.9 eV too low.", "With the Fermi level less than 0.14 eV above the valence-band top its energy is below zero, so it would form until it had pushed the Fermi level back.", "The level (0/−1) lies inside r²SCAN's own conduction band, and would leave the gap if it moved with that edge to HSE06's. The level (0/−1) lies so near the conduction-band bottom that the charge −1 may not be stable. The charge 0 is stable by only 0.09 eV, which is within this method's error, so it may not be stable at all. Only the nearest neighbours are listed, so longer bonds may be left out."]}, "run_times": {"this_property": ["Our DFT code, r²SCAN single point (8 atoms, 60 k-points): 6 s on 4 vCPUs (AMD EPYC 9R45).", "Our DFT code, HSE06 single point with band energies (8 atoms, 75 k-points, bands at 3 k-points): 87 s on 16 vCPUs (Intel Xeon 6975P-C).", "Our DFT code, r²SCAN single point with band energies (8 atoms, 5×5×5 k-mesh, bands at 4 k-points): 13 s on 4 vCPUs (Intel Xeon 6975P-C).", "Our DFT code, r²SCAN DFPT Γ-point phonons, permittivity and Born charges with their ground state (8 atoms, 200 k-points, further k-points of its own for the field's response): 3.0 min on 16 vCPUs (AMD EPYC).", "pydefect, finite-size charge corrections, 12 runs: 2 to 3 s each on 4 vCPUs (AMD EPYC), summing to 28 s.", "Its runs, timed or not, include those on the perfect crystal, and any on an element, but not those behind its hull of competing phases."]}}